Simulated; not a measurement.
{"formula": "Mg3Pd12Al", "space_group": "P4/mmm", "property": "electric field gradients and quadrupole couplings", "method": {"name": "r²SCAN", "program": "our DFT code", "known_error": "In our tests on 74 crystals, 83 quadrupole couplings of various elements lay typically 10% from the measured ones, and within 25% four times in five, though small ones can be far off."}, "notes": ["The gradients are for atoms at rest. Vzz is the tensor's principal value of largest size. A coupling is the size of eQVzz/h, for the isotope's tabulated quadrupole moment Q (Stone, IAEA, INDC(NDS)-0833, 2021). A site's number counts its element's sites in the structure's order."], "caution": "Some of these results are doubtful; see the notes after them.", "structure": {"cell": {"a": 3.922, "c": 15.623}, "sites": [["Mg", "1a", 0, 0, 0], ["Mg", "2g", 0, 0, 0.2533], ["Pd", "1c", 0.5, 0.5, 0], ["Pd", "1d", 0.5, 0.5, 0.5], ["Pd", "2h", 0.5, 0.5, 0.2525], ["Pd", "4i", 0, 0.5, 0.1264], ["Pd", "4i", 0, 0.5, 0.3804], ["Al", "1b", 0, 0, 0.5]], "relaxed_in": "r²SCAN", "starting_structure": "a calculated one from the Alexandria database"}, "values": {"sites": {"Mg1": {"Vzz_1e21_V_per_m2": 0.02}, "Mg2": {"Vzz_1e21_V_per_m2": 0.09, "asymmetry": 0.0, "isotope": "25Mg", "quadrupole_coupling_size_MHz": 0.418, "highest_NQR_line_MHz": 0.125}, "Pd1": {"Vzz_1e21_V_per_m2": -4.32, "asymmetry": 0.0, "isotope": "105Pd", "quadrupole_coupling_size_MHz": 69.0, "highest_NQR_line_MHz": 20.7}, "Pd2": {"Vzz_1e21_V_per_m2": -2.56, "asymmetry": 0.0, "isotope": "105Pd", "quadrupole_coupling_size_MHz": 40.9, "highest_NQR_line_MHz": 12.3}, "Pd3": {"Vzz_1e21_V_per_m2": -3.98, "asymmetry": 0.0, "isotope": "105Pd", "quadrupole_coupling_size_MHz": 63.5, "highest_NQR_line_MHz": 19.0}, "Pd4": {"Vzz_1e21_V_per_m2": -4.24, "asymmetry": 0.11, "isotope": "105Pd", "quadrupole_coupling_size_MHz": 67.7, "highest_NQR_line_MHz": 20.2}, "Pd5": {"Vzz_1e21_V_per_m2": -3.87, "asymmetry": 0.35, "isotope": "105Pd", "quadrupole_coupling_size_MHz": 61.7, "highest_NQR_line_MHz": 18.1}, "Al": {"Vzz_1e21_V_per_m2": -0.37, "asymmetry": 0.0, "Vzz_axis": "along c", "isotope": "27Al", "quadrupole_coupling_size_MHz": 1.3, "highest_NQR_line_MHz": 0.389}}}, "ground_state": {"method": "r²SCAN", "program": "our DFT code", "energy_above_hull_meV_per_atom": 20, "magnetic_order": "none"}, "notes_on_the_results": {"notes": ["By Löwdin's projections, Al's p orbital along the axis of Vzz holds 0.74 electrons, and the two across it 0.68 each on average. These counts move charge from anions to cations, so they compare only between sites with like neighbours, and to about 0.03 electron. In our tests an imbalance of under 0.2 electron followed the gradient poorly.", "The gradient at Pd1, Pd2, Pd3, Pd4 and Pd5 is what is left of large parts that cancel. In our repeats of gradients over 0.3 × 10²¹ V/m² that passed our other checks, our DFT code's and VASP's sizes differed by over a quarter at 3 of 36 sites of Pd and 12 of 55 of Pt.", "At Mg1, Mg2, Pd1, Pd2, Pd3, Pd4 and Pd5, a coarser mesh of k-points may change the gradient by up to a quarter, or by 0.04 × 10²¹ V/m² where it is small.", "At Mg1 the asymmetry comes out as 0.00, and 25Mg's coupling and highest NQR line as 0.084 and 0.025 MHz. Only Vzz is given as a value, and it shows only that the gradient is near zero, since in a metal so small a one may be mostly the k-mesh's noise."]}, "run_times": {"this_property": ["Our DFT code, r²SCAN single point with electric field gradients (16 atoms, 768 k-points): 13 s on 16 vCPUs (AMD EPYC).", "Our DFT code, r²SCAN single point with electric field gradients (16 atoms, 392 k-points): 50 s on 4 vCPUs (Intel Xeon).", "Our DFT code, r²SCAN single point (16 atoms, 864 k-points): 19 s on 16 vCPUs (AMD EPYC).", "Together these used 12 vCPU-minutes."]}}